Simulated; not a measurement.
{"formula": "Ti2Ni3Ir3", "space_group": "Pmmm", "property": "Mössbauer parameters", "of": {"nucleus": "193Ir"}, "method": {"name": "r²SCAN", "program": "dft", "known_error": "These runs use the DFT code's usual PAW data, as the ground state did."}, "notes": ["The hyperfine field rests on the calculated magnetic order, leaves out its orbital and dipolar parts, which can be as large, and isn't given as a value. It has hardly been tested at this nucleus, and may be several times off.", "Spin–orbit coupling is left out, which can move the gradients at and beside Ir. In our tests it moved some heavy elements' by next to nothing, and Bi's in Bi₂Se₃ by over half.", "The gradients are those of the magnetic state, whose order, uneven filling of the orbitals or slight distortion can give a site a gradient or an asymmetry that the structure's symmetry forbids.", "Where the asymmetry is near 1, the signs and Vzz's axis say little."], "caution": "The crystal's structure or ground state is in some doubt; see the notes after the results.", "structure": {"cell": {"a": 3.636, "b": 3.762, "c": 7.576}, "sites": [["Ti", "2q", 0, 0, 0.2477], ["Ni", "1b", 0.5, 0, 0], ["Ni", "1e", 0, 0.5, 0], ["Ni", "1g", 0, 0.5, 0.5], ["Ir", "1d", 0.5, 0, 0.5], ["Ir", "2t", 0.5, 0.5, 0.2409]], "relaxed_in": "r²SCAN", "starting_structure": "a calculated one from the Alexandria database"}, "values": {"sites": {"Ir1": {"isomer_shift_mm_per_s": 0.96, "quadrupole_splitting_mm_per_s": 2.07, "Vzz_1e21_V_per_m2": 13.4, "asymmetry": 0.07, "Vzz_axis": "along a", "contact_hyperfine_field_T": null}, "Ir2": {"isomer_shift_mm_per_s": 1.16, "quadrupole_splitting_mm_per_s": 1.8, "Vzz_1e21_V_per_m2": 10.3, "asymmetry": 0.94, "Vzz_axis": "along a", "contact_hyperfine_field_T": null}}, "mean_isomer_shift_mm_per_s": 1.09}, "ground_state": {"method": "r²SCAN", "program": "dft", "energy_above_hull_meV_per_atom": 12, "magnetic_order": "ferromagnetic"}, "notes_on_the_results": {"notes": ["The parameters are for atoms at rest. Velocities are for the γ ray of 73 keV. The splitting has the sign of eQVzz, for the ground level's tabulated quadrupole moment Q of +751 mb (Stone, IAEA, INDC(NDS)-0833, 2021). A site's number counts its element's sites in the structure's order.", "At Ir1 the calculation gives a contact hyperfine field of −9.0 T, counted as positive along the crystal's net spin moment.", "At Ir2 the calculation gives a contact hyperfine field of −8.3 T, counted as positive along the crystal's net spin moment.", "By Löwdin's projections in the DFT code, Ir1's d orbitals hold 7.99 electrons, and dxy + dx²−y² − (dxz + dyz)/2 − dz² is −0.05, with z along the axis of Vzz; Ir2's d orbitals hold 8.04 electrons, and dxy + dx²−y² − (dxz + dyz)/2 − dz² is −0.04, with z along the axis of Vzz. These counts move charge from anions to cations, so they compare only between sites with like neighbours, and to about 0.03 electron. A positive imbalance makes Vzz more positive, but uneven p orbitals, which aren't counted, often outweigh it.", "The isomer shift is against Ir metal, from the density at the nucleus by a straight line that is fitted to the measured shifts of 7 sites. So few sites make the known error itself unsure, and five of them are complex ions, which we calculated in salts of our own choice.", "The remaining notes are on the crystal's structure and ground state.", "DFT often gives a metal weak moments that the real one lacks, so this one's may not be real."]}, "run_times": {"this_property": ["r²SCAN single point with electric field gradients (8 atoms, 3,808 k-points, spin-polarised): 66 s on 16 vCPUs (Intel Xeon).", "r²SCAN single point with electric field gradients on a coarser k-mesh as a check (8 atoms, 1,764 k-points, spin-polarised): 34 s on 16 vCPUs (Intel Xeon).", "r²SCAN single point (8 atoms, 880 k-points, spin-polarised): 48 s on 16 vCPUs (AMD EPYC).", "Together these used 39 vCPU-minutes."]}}